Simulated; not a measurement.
{"formula": "Ta2CoB2", "space_group": "Immm", "property": "plasma frequency and Fermi velocity", "method": {"name": "r²SCAN", "program": "The DFT code and BoltzTraP2 26.3.1", "known_error": "In our tests on 28 metals, its plasma frequencies missed the measured ones by 13% in the median and were mostly too high, most of all in the magnets Fe and FeSn, at 1.7 and 2.6 times the measured."}, "notes": ["BoltzTraP2 interpolated the bands from 1371 irreducible k-points. The sums over the Fermi surface are at 300 K, without spin–orbit coupling, averaged over magnetic domains. The plasma frequency is Drude's, unscreened. All electrons are taken to have one mean free path λ, which isn't calculated. Correlations that make electrons heavier are left out.", "These are the figures of the magnetic order that is given, and can change much with that order.", "The remaining notes are on the crystal's structure and ground state.", "r²SCAN puts the magnetic metals Cr, Fe and Co too low in energy beside many of their compounds, so one that has been made can seem unstable, most of all where that element is among its competing phases.", "r²SCAN can give a metal moments that are too large, or that the real one lacks, and can choose the wrong order."], "structure": {"cell": {"a": 3.241, "b": 4.662, "c": 7.241}, "sites": [["Ta", "4i", 0, 0, 0.2924], ["Co", "2b", 0, 0.5, 0.5], ["B", "4g", 0, 0.2975, 0]], "relaxed_in": "r²SCAN", "starting_structure": "a calculated one from the Alexandria database"}, "values": {"plasma_frequency_eV": 3.06, "rms_fermi_velocity_1e5_m_per_s": 3.23, "resistivity_times_mean_free_path_1e-16_ohm_m2": 18.0, "lowest_plasma_frequency_eV": 2.27, "highest_plasma_frequency_eV": 3.87, "resistivity_times_mean_free_path_along_best_axis_1e-16_ohm_m2": 12.0, "resistivity_times_mean_free_path_along_worst_axis_1e-16_ohm_m2": 31.4}, "ground_state": {"method": "r²SCAN", "program": "dft", "energy_above_hull_meV_per_atom": 29, "magnetic_order": "antiferromagnetic"}, "notes_on_the_results": {"notes": ["The plasma frequency is 3.87 eV along a, 2.82 along c and 2.27 along b, with a root mean square of 3.06. On their own k-mesh, these sums have 0.38 states per eV and atom at the Fermi level.", "The resistivity times λ is 12.0 × 10⁻¹⁶ Ω m² along a, 19.7 along c and 31.4 along b, with a harmonic mean of 18.0."]}, "run_times": {"this_property": ["r²SCAN single point with band energies, 6 runs (10 atoms, 960 k-points, spin-polarised): from 21 s to 30 s (both of those: bands at 320 k-points) on 16 vCPUs (AMD EPYC), summing to 2.8 min.", "BoltzTraP2, band interpolation and Boltzmann transport, 3 runs (10 atoms, 12 bands): from 6 s (196 irreducible k-points) to 15 s (1,371 irreducible k-points) on 4 vCPUs (AMD EPYC), summing to 28 s.", "Together these used 46 vCPU-minutes."]}}